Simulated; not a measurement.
{"formula": "AlAsO4", "space_group": "Cmcm", "property": "refractive index and optical absorption", "method": {"name": "r²SCAN by independent particles, moved to HSE06's gap, without excitons, local fields, phonons or spin–orbit coupling", "program": "dft", "known_error": "In our tests on 54 crystals with direct gaps over 1.2 eV, it missed the refractive index measured below the gap by 3% on average, while Abbe numbers were about a quarter too high, and absorption near the edge was often only half the measured."}, "notes": ["The remaining notes are on the crystal's structure and ground state.", "The gap in r²SCAN is typically 20 to 30% too narrow, by our tests."], "caution": "The crystal's structure or ground state is in some doubt; see the notes after the results.", "values": {"refractive_index_at_long_wavelengths": 1.76, "electronic_permittivity": 3.1, "refractive_index_at_589_nm": 1.78, "refractive_index_at_589_nm_by_polarisation": {"along a": 1.77, "along b": 1.77, "along c": 1.79}, "birefringence_at_long_wavelengths": 0.028, "birefringence_at_589_nm": 0.026, "abbe_number": 60, "onset_of_direct_absorption_at_1_per_μm_eV": 5.28, "onset_above_band_gap_eV": 0.19, "onset_of_direct_absorption_at_10_per_μm_eV": 6.56, "direct_absorption_at_589_nm_per_μm": 0, "efficiency_of_an_ideal_solar_cell_0.5_μm_thick_by_direct_absorption_percent": 0.0}, "measured": ["Measured on AlAsO4 (trigonal, P3121): refractive index 1.596 (at 589.6 nm).", "Measured on AlAsO4 (alarsite, P3121): refractive index 1.596 (at 589 nm, in the basal plane).", "Measured on AlAsO4 (alloy, P42/mnm): refractive index 1.95 (at 589 nm, along c)."], "structure": {"cell": {"a": 5.304, "b": 7.875, "c": 6.011}, "sites": [["Al", "4a", 0, 0, 0], ["As", "4c", 0, 0.3466, 0.25], ["O", "8f", 0, 0.2307, 0.0207], ["O", "8g", 0.2407, 0.9792, 0.25]], "relaxed_in": "r²SCAN", "starting_structure": "a calculated one from the Alexandria database"}, "ground_state": {"method": "r²SCAN", "program": "dft", "energy_above_hull_meV_per_atom": 34, "magnetic_order": "none"}, "notes_on_the_results": {"notes": ["Every transition is moved up by 1.24 eV, which makes the least direct gap 5.09 eV, as in HSE06. That is also its band gap.", "The transition across r²SCAN's least direct gap, at Γ, is forbidden or nearly so: its Kane energy 2|p|²/m is under 0.01 eV. The first transition at that point whose mean Kane energy is 1 eV or more lies 0.12 eV higher.", "Some polarisation reaches 1 per μm at 5.21 eV, and at 6.23 eV all of them do, a spread of 1.01 eV. By axis, it is first reached at 5.21 eV along a, 6.23 eV along b and 6.12 eV along c.", "Up to 12 eV, the mean ε₂, smoothed by 0.1 eV, has peaks of 1.8 at 8.2 eV, 1.9 at 9.5 eV and 4.2 at 11.3 eV.", "The onsets share the error of HSE06's gap. In our tests on crystals other than halides to which it gave 4 to 6 eV, HSE06 missed 14 measured band gaps by 0.4 eV on average, nearly always too narrow, and 28 edges of absorption by as much, either way.", "The remaining notes are on the crystal's structure and ground state.", "The crystal lies 34 meV per atom above another structure of this formula, a measured one (COD 9008401) in space group P3_221."]}, "run_times": {"this_property": ["HSE06 single point with band energies (12 atoms, 48 k-points, bands at 2 k-points): 10 s on 16 vCPUs (Intel Xeon).", "r²SCAN single point with independent-particle optics (12 atoms, 144 k-points, 72-point k-mesh for the optics, 73 bands, k·p interpolation between the k-points): 26 s on 4 vCPUs (AMD EPYC).", "r²SCAN single point with independent-particle optics (12 atoms, 144 k-points, 1 k-point for the optics, 20 empty bands): 10 s on 4 vCPUs (AMD EPYC).", "Together these used 5.1 vCPU-minutes."]}}